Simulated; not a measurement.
{"formula": "Y2RhIrIn4", "space_group": "Amm2", "property": "Bader charges", "method": {"name": "r²SCAN, with Bader's analysis of the density", "program": "our DFT code", "known_error": "In our tests on over 100 crystals, our DFT code's and VASP's mean charges of an element differed by 0.01 e in the median, and by about 0.3 e at most, in perchlorates, where our DFT code's match a calculation with all the electrons."}, "notes": ["A Bader charge is not an oxidation state: in a salt it's usually smaller, and in an alloy it also counts how the atoms share the space.", "Our own script averages the atoms' charges, and gives any maximum of the density on a bond between two like atoms of a non-metal or metalloid to those atoms.", "Electrons between the atoms, as in an electride, count as an atom's unless the density has a maximum there.", "The values leave out spin–orbit coupling."], "values": {"mean_charges_e": {"Y": 1.69, "Rh": -1.41, "Ir": -1.77, "In": -0.05}, "mean_basin_volumes_Å3": {"Y": 16.5, "Rh": 23.6, "Ir": 26.6, "In": 22.7}}, "structure": {"cell": {"a": 7.875, "b": 4.331, "c": 10.201}, "sites": [["Y", "2a", 0, 0, 0], ["Y", "2b", 0.5, 0, 0.1392], ["Rh", "2a", 0, 0, 0.2847], ["Ir", "2b", 0.5, 0, 0.8486], ["In", "4c", 0.198, 0, 0.7114], ["In", "4c", 0.2994, 0, 0.4241]], "relaxed_in": "r²SCAN", "starting_structure": "a calculated one from the Open Quantum Materials Database"}, "ground_state": {"method": "r²SCAN", "program": "our DFT code", "energy_above_hull_meV_per_atom": 2, "magnetic_order": "none"}, "run_times": {"this_property": ["Our DFT code, r²SCAN single point with Bader charges (8 atoms, 540 k-points): 44 s on 4 vCPUs (AMD EPYC)."]}}